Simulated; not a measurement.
{"material": "Pnma LaScO₃(100) on Im-3m Fe(110)", "what": "A dielectric film's permittivity, and the inverse capacitance of its ideal interface, calculated in r²SCAN+rVV10", "check_against_measurements": "The interface capacitance from this method failed its check against measurements, so it is only an ideal, abrupt interface's and shouldn't be taken for a real device's. On six measured capacitors it did worse than guessing, being about 60 m²/F too low for two of amorphous Al₂O₃, for which sapphire stood in, and from 7 too low to 9 too high for the others. The permittivities were far better than guessing, but also missed the bars that were set beforehand: the static one through a few crystals with soft modes, and the electronic one narrowly.", "cell": {"method": "Both lattices are from r²SCAN+rVV10 in VASP, and the electrode is strained to fit the film. This is the pair's smallest fit, whose faces needn't be those that would grow. The learned potential PET-MAD, with D3's dispersion, relaxed 32 placings and chose the endings and how the two lie. The potential has no spin, so it held the electrode rigid, with stand-ins for any Fe or Co. r²SCAN+rVV10 in our DFT code then relaxed the stack to 0.01 eV/Å, within any symmetry that it nearly had, and with the electrode's last 3 Å held where that potential left it. In DFT the electrode started as a ferromagnet. It wasn't searched for unstable modes, and nothing tests whether the two would react.", "film": {"bulk_lattice_lengths_A": [5.786, 8.083, 5.672], "atoms": 90, "thickness_between_outer_atoms_A": 25.1, "plane_at_the_interface_before_relaxing": "2 O"}, "electrode": {"bulk_lattice_lengths_A": [2.855, 2.855, 2.855], "atoms": 40, "thickness_between_outer_atoms_A": 8.2, "plane_at_the_interface_before_relaxing": "8 Fe", "strain_in_the_plane": "+0.1% and −0.7%"}, "shortest_distance_across": "2.07 Å, from the electrode's Fe to the film's O"}, "definitions": "The permittivity is along the film's normal. For a film of thickness t, 1/C per area is t/(ε ε₀) plus this one interface's inverse capacitance, and a capacitor's other interface adds its own. t counts from where the film would begin if all its atoms had the density of its middle, and each Å by which that plane is moved into the film adds 11.29/ε m²/F. A negative value only means that the film acts thinner than t. The added oxide thickness is the same quantity in Å of SiO₂. The electrode's imperfect screening is included. A small part of that, the Fermi level's rise within its bands, was worked out from its levels outside the program. Here t counts from 1.19 Å above the electrode's highest atom. Our DFT code's own output counts t from the input's dielectric_boundary, midway between the two sides, and lacks that small part, so it prints another value.", "with_relaxed_ions": {"method": "r²SCAN+rVV10, on 5×3 k-points with 0.15 eV of Gaussian smearing. A charged sheet over the film draws in 3×10¹² electrons per cm², and the values come from a straight line through the potential's change in the film. The ions relax in its field, at 0 K, with the film free along its normal and in shear but clamped in its plane. Constant forces cancel those that the first relaxation left.", "program": "Our DFT code (PAW, 500 eV)", "known_error": "The permittivity was a median of 4% from measurements at room temperature, on 39 crystals, but four of the five measured above 30 came out 18 to 110% too high. The inverse capacitance failed its check, and in trials on about 40 stacks a thicker film, a tighter relaxation or an electrode's finer k-mesh moved it by up to 0.8 m²/F, but for one that then fell into another structure.", "warnings": ["Some of these results are doubtful; see the notes after them."], "moment_of_the_cell_bohr_magnetons": 107.5, "errors_from_the_lines_bend_and_any_leak_alone": {"permittivity": 1.0, "inverse_capacitance_m2_per_F": 0.2}, "static_permittivity": 28.0, "inverse_interface_capacitance_m2_per_F": -0.2, "added_oxide_thickness_A": -0.1, "notes_on_the_results": {"warnings": ["The gate stack's results may be inaccurate because the permittivity varies by 3.4% near the middle of the film. Use a thicker film of one material."]}}, "with_frozen_ions": {"method": "r²SCAN+rVV10, on 5×3 k-points with 0.15 eV of Gaussian smearing. A charged sheet over the film draws in 3×10¹² electrons per cm², and the values come from a straight line through the potential's change in the film. The ions are frozen.", "program": "Our DFT code (PAW, 500 eV)", "known_error": "The permittivity was 5% too high on average, against 36 measured crystals. This inverse capacitance wasn't compared with measurements. A k-mesh twice as fine moved it by up to 0.3 m²/F on ten electrodes. VASP repeated it within 0.5 on five of the six stacks that had a value in both codes.", "moment_of_the_cell_bohr_magnetons": 107.5, "errors_from_the_lines_bend_and_any_leak_alone": {"permittivity": 0.001, "inverse_capacitance_m2_per_F": 0.008}, "electronic_permittivity": 4.65, "inverse_interface_capacitance_m2_per_F": -1.1, "added_oxide_thickness_A": -0.4}, "bulk_crystal": {"method": "The dielectric response of the film's bulk crystal in r²SCAN+rVV10, along the film's normal, at 0 K and in a fixed cell", "program": "our DFT code", "known_error": "Against measurements, the electronic value was 5% too high on average (41 crystals). The static one was a median of 5% off (43), but up to 60% too high where a mode is soft, and over three times too high in rutile.", "pressure_at_this_lattice_GPa": -0.8, "static_permittivity": 28.2, "electronic_permittivity": 4.65}, "structure": {"about": "As relaxed above. The first 90 atoms are the film's.", "cell_in_the_plane_A": [[5.672, 0.0], [0.0, 8.083]], "symbols": "O O La O Sc Sc O La O O O O La O Sc Sc O La O O O O La O Sc Sc O La O O O O La O Sc Sc O La O O O O La O Sc Sc O La O O O O La O Sc Sc O La O O O O La O Sc Sc O La O O O O La O Sc Sc O La O O O O La O Sc Sc O La O O Fe Fe Fe Fe Fe Fe Fe Fe Fe Fe Fe Fe Fe Fe Fe Fe Fe Fe Fe Fe Fe Fe Fe Fe Fe Fe Fe Fe Fe Fe Fe Fe Fe Fe Fe Fe Fe Fe Fe Fe", "positions_A": "3.83 3.55 40.75; 3.83 -0.25 40.75; 3.05 5.69 40.02; 0.60 1.65 40.12; 5.61 -0.27 39.83; 5.61 3.58 39.83; 5.40 5.69 39.76; 2.91 1.65 39.71; 1.73 4.05 38.72; 1.73 7.33 38.72; 4.66 3.28 38.10; 4.66 0.03 38.10; 0.20 5.69 37.28; 2.39 1.65 37.17; 2.92 -0.36 37.02; 2.92 3.66 37.02; 3.47 5.69 36.94; 5.73 1.65 36.70; 1.27 4.09 35.81; 1.27 7.29 35.81; 4.08 3.27 35.28; 4.08 0.03 35.28; 2.87 5.69 34.38; 0.64 1.65 34.28; 0.10 -0.38 34.10; 0.10 3.68 34.10; 5.21 5.69 33.93; 3.00 1.65 33.86; 1.78 4.10 32.93; 1.78 7.28 32.93; 4.62 3.25 32.40; 4.62 0.05 32.40; 0.16 5.69 31.47; 2.38 1.65 31.41; 2.94 -0.37 31.23; 2.94 3.67 31.23; 3.49 5.69 31.03; 5.71 1.65 30.97; 1.26 4.09 30.05; 1.26 7.30 30.05; 4.10 3.25 29.52; 4.10 0.05 29.52; 2.88 5.69 28.59; 0.65 1.65 28.52; 0.10 -0.37 28.34; 0.10 3.67 28.34; 5.22 5.69 28.16; 3.00 1.65 28.09; 1.78 4.09 27.16; 1.78 7.30 27.16; 4.61 3.25 26.63; 4.61 0.05 26.63; 0.16 5.69 25.70; 2.38 1.65 25.62; 2.93 -0.37 25.45; 2.93 3.67 25.45; 3.49 5.69 25.27; 5.71 1.65 25.20; 1.26 4.09 24.28; 1.26 7.29 24.28; 4.09 3.25 23.75; 4.09 0.05 23.75; 2.88 5.69 22.80; 0.64 1.65 22.74; 0.10 -0.39 22.57; 0.10 3.68 22.57; 5.22 5.69 22.38; 2.98 1.65 22.35; 1.78 4.06 21.41; 1.78 7.32 21.41; 4.62 3.27 20.87; 4.62 0.03 20.87; 0.13 5.69 19.84; 2.44 1.65 19.84; 2.94 7.70 19.72; 2.94 3.68 19.73; 3.44 5.69 19.58; 5.74 1.65 19.50; 1.28 4.01 18.52; 1.28 7.37 18.51; 4.04 3.33 17.95; 4.04 -0.03 17.95; 2.92 5.69 17.09; 0.49 1.65 17.16; 5.76 7.65 16.84; 5.76 3.72 16.84; 5.27 5.69 17.12; 2.81 1.65 16.83; 1.84 3.93 15.62; 1.84 -0.65 15.62; 3.33 3.64 6.00; 4.75 3.64 8.03; 3.34 3.64 10.04; 4.74 3.65 12.08; 3.36 3.65 14.16; 3.33 7.68 6.00; 4.75 7.68 8.03; 3.34 7.68 10.04; 4.74 7.68 12.08; 3.36 7.68 14.16; 4.75 5.66 6.00; 0.50 5.66 8.03; 4.75 5.66 10.05; 0.50 5.66 12.06; 4.76 5.67 14.07; 0.50 3.64 6.00; 1.91 3.64 8.03; 0.49 3.64 10.05; 1.93 3.65 12.06; 0.50 3.64 14.07; 4.75 1.62 6.00; 0.50 1.62 8.03; 4.75 1.62 10.03; 0.48 1.62 12.03; 4.76 1.63 14.09; 0.50 7.68 6.00; 1.91 7.68 8.03; 0.49 7.68 10.05; 1.93 7.68 12.06; 0.50 7.69 14.07; 1.91 5.66 6.00; 3.33 5.66 8.03; 1.92 5.66 10.05; 3.33 5.66 12.08; 1.91 5.67 14.11; 1.91 1.62 6.00; 3.33 1.62 8.03; 1.92 1.62 10.03; 3.35 1.62 12.04; 1.93 1.62 13.92"}, "run_times": ["structure search with the learned potential PET-MAD and D3 (130 atoms): 202 s on 16 vCPUs (AMD EPYC).", "r²SCAN+rVV10 relaxation of the stack in our DFT code (130 atoms): 2,043 s on 32 vCPUs (AMD EPYC).", "r²SCAN+rVV10 gating of the stack with frozen ions in our DFT code (130 atoms): 1,530 s on 32 vCPUs (AMD EPYC).", "r²SCAN+rVV10 gating of the stack with relaxed ions in our DFT code (130 atoms): 3,658 s on 60 vCPUs (AMD EPYC).", "r²SCAN+rVV10 dielectric response of the bulk crystal in our DFT code (20 atoms): 153 s on 16 vCPUs (AMD EPYC)."]}